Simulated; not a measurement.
{"formula": "WSe2", "space_group": "P6_3/mmc", "property": "the band gap in LAK, TASK, mTASK or HLE17, semilocal stand-ins for a hybrid", "method": {"name": "a meta-GGA made for gaps, starting from the crystal as relaxed in r²SCAN+rVV10", "program": "VASP 6.6.1", "settings": {"functional": "HLE17"}, "run_in": "HLE17", "in_general": "Each meta-GGA is self-consistent on the ground state's structure and magnetic order, without spin–orbit coupling. In our tests against measured gaps, mean errors for s–p semiconductors and wide-gap insulators were: TASK +0.1 and −0.5 eV, mTASK +0.4 and +0.5, LAK −0.2 and −2.4, HLE17 −0.3 and −1.7, and r²SCAN −0.6 and −2.5. All were low for oxides with empty d shells, and TASK averaged −0.7 in oxides and fluorides. VASP gives the levels, and our own scripts find the band edges. Any check in GPAW calls Libxc through a wrapper of our own for LAK and HLE17, and makes some of its PAW files afresh.", "caveats": ["HLE17's authors scaled its exchange and correlation empirically, partly to match semiconductors' measured band gaps, and this crystal may have been among those used."]}, "values": {"band_gap_in_HLE17_in_eV": 1.25, "excess_of_the_least_direct_gap_over_the_band_gap_in_HLE17_in_eV": 0.18}, "structure": {"cell": {"a": 3.3, "c": 13.149}, "sites": [["W", "2c", "1/3", "2/3", 0.25], ["Se", "4f", "1/3", "2/3", 0.6233]], "relaxed_in": "r²SCAN+rVV10", "starting_structure": "a measured one from the Crystallography Open Database"}, "notes_on_the_results": {"notes": ["Band gap in HLE17, by VASP, on the structure that r²SCAN+rVV10 gave: 1.25 eV, indirect, from Γ to a point near k = (0.18, 0.18, 0). The least direct gap is 1.42 eV, at K. Here k is in the reciprocal axes of the conventional cell.", "Band gap in r²SCAN+rVV10 itself, by our DFT code in the ground state: 1.12 eV, indirect, from Γ to a point near k = (0.18, 0.18, 0)."]}, "run_times": {"this_calculation": ["VASP, HLE17 ground state and band-edge search (6 atoms, 98 k-points): 1.9 min on 16 vCPUs (Intel Xeon)."]}}